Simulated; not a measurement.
{"formula": "Y8C3NS4", "space_group": "R-3m", "property": "electron–phonon coupling and superconductivity", "method": {"name": "Harmonic phonons and their coupling to the electrons by linear response in r²SCAN, without spin–orbit coupling, and then the isotropic Eliashberg equations, with an assumed μ* of 0.13, the conventional value (arXiv:cond-mat/9604124), which we take at the phonons' root mean square energy", "program": "dft", "known_error": "In our tests on 39 superconductors it gave 0.3 to 5.5 times the measured transition temperature, and typically 1.3 times, on 20 its λ was typically 1.5 times the value inferred from experiment, and a few metals that hardly superconduct, or don't, got transitions of up to 12 K."}, "notes": ["The mesh of phonons stands for a supercell 13 Å wide. The electrons' smearing of 0.4 eV, with which the phonons were calculated, can hide a weak charge-density wave. For the sums over the Fermi surface, the phonons and their coupling were interpolated onto a much denser mesh.", "A transition temperature of zero means that none was found down to 0.1 K."], "caution": "Some of these results are doubtful; see the notes after them.", "structure": {"cell": {"a": 7.39, "c": 18.93}, "sites": [["Y", "6c", 0, 0, 0.2381], ["Y", "18h", 0.1661, 0.8339, 0.0963], ["C", "9d", 0.5, 0, 0.5], ["N", "3b", 0, 0, 0.5], ["S", "3a", 0, 0, 0], ["S", "9e", 0.5, 0, 0]], "relaxed_in": "r²SCAN", "starting_structure": "a calculated one from the Alexandria database"}, "values": {"electron_phonon_coupling_lambda": 0.19, "lambda_by_the_element_that_moves": {"Y": 0.08, "C": 0.06, "N": 0.02, "S": 0.03}, "three_lowest_branches_share_of_lambda_percent": 8, "most_strongly_coupled_share_of_the_zone_that_gives_half_of_lambda_percent": 44, "superconducting_temperature_K": 0.0, "superconducting_temperature_at_other_mu_star_K": {"0.10": 0, "0.16": 0}, "superconducting_temperature_anisotropic_K": 0.0, "sommerfeld_coefficient_with_phonon_enhancement_mJ_per_K2_per_mol_of_formula_units": 6.3, "states_of_both_spins_at_fermi_level_per_eV_per_atom": 0.14, "plasma_energy_eV": 3.1, "root_mean_square_fermi_speed_1e6_m_per_s": 0.71, "coupling_weighted_logarithmic_mean_phonon_energy_meV": 30, "coupling_weighted_root_mean_square_phonon_energy_meV": 37, "lambda_times_mean_square_phonon_energy_meV2": 270, "phonon_energy_below_which_half_of_lambda_lies_meV": 32, "highest_phonon_energy_meV": 64}, "ground_state": {"method": "r²SCAN", "program": "dft", "energy_above_hull_meV_per_atom": 0, "magnetic_order": "none"}, "notes_on_the_results": {"notes": ["With an eighth of the points on the mesh for the Fermi surface, λ comes out within 1%. The full mesh's density of states is within 3% of the converged one. The phonons' own mesh wasn't refined. The phonons were calculated directly at none of the wavevectors that would double the primitive cell, so an instability there could be missed."]}, "run_times": {"this_property": ["r²SCAN single point (16 atoms, 3×3×3 k-mesh): 7 s on 4 vCPUs (Intel Xeon).", "r²SCAN single point (16 atoms, 7×7×7 k-mesh): 9 s on 16 vCPUs (Intel Xeon).", "r²SCAN relaxation (16 atoms, 5×5×5 k-mesh, 3 steps): 12 s on 16 vCPUs (Intel Xeon).", "r²SCAN DFPT electron–phonon coupling with its ground state, Boltzmann resistivity and Eliashberg equations (16 atoms, 243 k-points, 9-point q-mesh, 4,608-point fine k- and q-mesh): 1.7 h on 60 vCPUs (Intel Xeon).", "Together these used 102 vCPU-hours."]}}